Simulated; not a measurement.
{"series": "Lone atoms going under Rh(110)", "what_changes": "the guest", "about": "These values are gathered from the members' own records, and the series may have further members that aren't given here. A pair of members is compared in the methods that have both. The methods disagree on it if two put it in opposite orders, each by more than any stated margin, and it's otherwise too close to tell if one is within that margin. Signs are counted likewise. A percentage is null where the mean size is within the margin. Agreement between methods doesn't show that they're right.", "quantities": [{"quantity": "the shallow state's energy over that on the face, in eV", "methods_and_checks": ["Plane-wave PAW DFT in VASP 6.6.1, with its usual datasets at 450 eV. rev-vdW-DF2 made the structures, from the proposals of the learned potential PET-MAD. RPBE, BEEF-vdW and r²SCAN+rVV10 are single points on those, with all lengths scaled to each one's own lattice. The face is an ideal one, in a small cell with no other defect, and energies are electronic unless they say otherwise. The shallow zone is the first 2 to 3 Å under the face, and the deep one the next as many. The values are for one atom going under, while any others stay on the face. Our check against measurements, mostly quoted ones, had only lone atoms in pure metals, with no halogen and only two on a lattice site. It added the interstitials' zero-point energies. For the deepest H's energy against the enthalpy of solution in the bulk, in 14 cases (H), rev-vdW-DF2 was off by a mean 0.11 eV (24% of their mean size), and by 21% in the changes between them, which met our mark. The first figure is 42% in RPBE, 52% in BEEF-vdW and 23% in r²SCAN+rVV10. For the face's state against the deepest, beside the enthalpy of segregation, in 15 cases (C, S, Si and H), rev-vdW-DF2 was off by a mean 0.29 eV (23% of their mean size), and by 56% in the changes between them, which missed our mark. The first figure is 25% in RPBE, 25% in BEEF-vdW and 30% in r²SCAN+rVV10. Those on a lattice site were off by 0.70 eV (50%) and 0.75 eV (79%), against measurements that we had marked beforehand as weak. For the barriers against measured ones, most of which are of diffusion in the bulk and were set beside the inner hop's, in 15 cases (C, H, N and O), rev-vdW-DF2 was off by a mean 0.24 eV (18% of their mean size), and by 34% in the changes between them, which missed our mark. The first figure is 17% in RPBE, 19% in BEEF-vdW and 19% in r²SCAN+rVV10."], "members": [{"member": "H", "rev-vdW-DF2": 0.71, "RPBE": 0.63, "BEEF-vdW": 0.63, "r²SCAN+rVV10": 0.72}, {"member": "B", "note": "The shallow state has one of the film's atoms 1.3 Å off its site, so its energy includes that rearrangement.", "rev-vdW-DF2": 0.46, "RPBE": 0.38, "BEEF-vdW": 0.34, "r²SCAN+rVV10": 0.53}, {"member": "C", "rev-vdW-DF2": 0.6, "RPBE": 0.54, "BEEF-vdW": 0.5, "r²SCAN+rVV10": 0.67}, {"member": "N", "note": "The top before the deep state may be a magnet, as its test with spin gave no usable energy.", "rev-vdW-DF2": 0.88, "RPBE": 0.99, "BEEF-vdW": 0.84, "r²SCAN+rVV10": 0.87}, {"member": "O", "rev-vdW-DF2": 3.09, "RPBE": 3.18, "BEEF-vdW": 3.0, "r²SCAN+rVV10": 3.08}, {"member": "F", "note": "The shallow state has one of the film's atoms 1.3 Å off its site, so its energy includes that rearrangement.", "rev-vdW-DF2": 4.24, "RPBE": 4.25, "BEEF-vdW": 4.04, "r²SCAN+rVV10": 4.23}, {"member": "S", "note": "The shallow state has one of the film's atoms 1.4 Å off its site, so its energy includes that rearrangement. The deep state isn't the lowest that was found. A structure with one of the film's atoms moved by over 1.5 Å lies 0.64 eV lower, in rev-vdW-DF2 on the structures' mesh, and such structures weren't sought for themselves.", "rev-vdW-DF2": 3.32, "RPBE": 3.11, "BEEF-vdW": 3.04, "r²SCAN+rVV10": 3.4}], "agreement": {"margin": 0.05, "all methods": {"on_each_member's_sign": {"agree": 7, "disagree": 0}, "on_each_pair's_order": {"agree": 19, "disagree": 1, "too_close_to_tell": 1}}, "RPBE against rev-vdW-DF2": {"on_each_member's_sign": {"agree": 7, "disagree": 0}, "on_each_pair's_order": {"agree": 20, "disagree": 1}, "mean_difference": -0.0314, "mean_absolute_difference_as_percent_of_the_mean_size": 4.8, "mean_absolute_difference_in_changes_between_members_as_percent_of_their_mean_size": 7.3}, "BEEF-vdW against rev-vdW-DF2": {"on_each_member's_sign": {"agree": 7, "disagree": 0}, "on_each_pair's_order": {"agree": 20, "disagree": 0, "too_close_to_tell": 1}, "mean_difference": -0.13, "mean_absolute_difference_as_percent_of_the_mean_size": 6.8, "mean_absolute_difference_in_changes_between_members_as_percent_of_their_mean_size": 5.2}, "r²SCAN+rVV10 against rev-vdW-DF2": {"on_each_member's_sign": {"agree": 7, "disagree": 0}, "on_each_pair's_order": {"agree": 20, "disagree": 0, "too_close_to_tell": 1}, "mean_difference": 0.0286, "mean_absolute_difference_as_percent_of_the_mean_size": 2.0, "mean_absolute_difference_in_changes_between_members_as_percent_of_their_mean_size": 2.7}}}, {"quantity": "the deep state's energy over that on the face, in eV", "methods_and_checks": ["Plane-wave PAW DFT in VASP 6.6.1, with its usual datasets at 450 eV. rev-vdW-DF2 made the structures, from the proposals of the learned potential PET-MAD. RPBE, BEEF-vdW and r²SCAN+rVV10 are single points on those, with all lengths scaled to each one's own lattice. The face is an ideal one, in a small cell with no other defect, and energies are electronic unless they say otherwise. The shallow zone is the first 2 to 3 Å under the face, and the deep one the next as many. The values are for one atom going under, while any others stay on the face. Our check against measurements, mostly quoted ones, had only lone atoms in pure metals, with no halogen and only two on a lattice site. It added the interstitials' zero-point energies. For the deepest H's energy against the enthalpy of solution in the bulk, in 14 cases (H), rev-vdW-DF2 was off by a mean 0.11 eV (24% of their mean size), and by 21% in the changes between them, which met our mark. The first figure is 42% in RPBE, 52% in BEEF-vdW and 23% in r²SCAN+rVV10. For the face's state against the deepest, beside the enthalpy of segregation, in 15 cases (C, S, Si and H), rev-vdW-DF2 was off by a mean 0.29 eV (23% of their mean size), and by 56% in the changes between them, which missed our mark. The first figure is 25% in RPBE, 25% in BEEF-vdW and 30% in r²SCAN+rVV10. Those on a lattice site were off by 0.70 eV (50%) and 0.75 eV (79%), against measurements that we had marked beforehand as weak. For the barriers against measured ones, most of which are of diffusion in the bulk and were set beside the inner hop's, in 15 cases (C, H, N and O), rev-vdW-DF2 was off by a mean 0.24 eV (18% of their mean size), and by 34% in the changes between them, which missed our mark. The first figure is 17% in RPBE, 19% in BEEF-vdW and 19% in r²SCAN+rVV10."], "members": [{"member": "H", "rev-vdW-DF2": 0.77, "RPBE": 0.69, "BEEF-vdW": 0.69, "r²SCAN+rVV10": 0.79}, {"member": "B", "note": "The shallow state has one of the film's atoms 1.3 Å off its site, so its energy includes that rearrangement.", "rev-vdW-DF2": 0.75, "RPBE": 0.55, "BEEF-vdW": 0.5, "r²SCAN+rVV10": 0.83}, {"member": "C", "rev-vdW-DF2": 1.0, "RPBE": 0.9, "BEEF-vdW": 0.87, "r²SCAN+rVV10": 1.1}, {"member": "N", "note": "The top before the deep state may be a magnet, as its test with spin gave no usable energy.", "rev-vdW-DF2": 1.95, "RPBE": 2.04, "BEEF-vdW": 1.91, "r²SCAN+rVV10": 2.04}, {"member": "O", "rev-vdW-DF2": 3.38, "RPBE": 3.41, "BEEF-vdW": 3.21, "r²SCAN+rVV10": 3.32}, {"member": "F", "note": "The shallow state has one of the film's atoms 1.3 Å off its site, so its energy includes that rearrangement.", "rev-vdW-DF2": 5.55, "RPBE": 5.47, "BEEF-vdW": 5.26, "r²SCAN+rVV10": 5.49}, {"member": "Si", "note": "The deep state isn't the lowest that was found. A structure with one of the film's atoms moved by over 1.5 Å lies 2.51 eV lower, in rev-vdW-DF2 on the structures' mesh, and such structures weren't sought for themselves. The top before the deep state has a whole plane of the film shifted sideways by 0.3 Å, so its energy may depend on the slab's size.", "rev-vdW-DF2": 3.88, "RPBE": 3.25, "BEEF-vdW": 3.18, "r²SCAN+rVV10": 3.88}, {"member": "P", "note": "The deep state isn't the lowest that was found. A structure with one of the film's atoms moved by over 1.5 Å lies 0.78 eV lower, in rev-vdW-DF2 on the structures' mesh, and such structures weren't sought for themselves.", "rev-vdW-DF2": 3.66, "RPBE": 3.09, "BEEF-vdW": 3.02, "r²SCAN+rVV10": 3.65}, {"member": "S", "note": "The shallow state has one of the film's atoms 1.4 Å off its site, so its energy includes that rearrangement. The deep state isn't the lowest that was found. A structure with one of the film's atoms moved by over 1.5 Å lies 0.64 eV lower, in rev-vdW-DF2 on the structures' mesh, and such structures weren't sought for themselves.", "rev-vdW-DF2": 4.63, "RPBE": 4.11, "BEEF-vdW": 4.08, "r²SCAN+rVV10": 4.68}, {"member": "Cl", "note": "The deep state isn't the lowest that was found. A structure with one of the film's atoms moved by over 1.5 Å lies 2.26 eV lower, in rev-vdW-DF2 on the structures' mesh, and such structures weren't sought for themselves. The top before the deep state isn't on PET-MAD's lowest route, which gave none in DFT, so it may be too high. The search hadn't ended after 125 DFT calculations.", "rev-vdW-DF2": 7.62, "RPBE": 7.41, "BEEF-vdW": 7.33, "r²SCAN+rVV10": 7.84}], "agreement": {"margin": 0.05, "all methods": {"on_each_member's_sign": {"agree": 10, "disagree": 0}, "on_each_pair's_order": {"agree": 42, "disagree": 2, "too_close_to_tell": 1}}, "RPBE against rev-vdW-DF2": {"on_each_member's_sign": {"agree": 10, "disagree": 0}, "on_each_pair's_order": {"agree": 42, "disagree": 2, "too_close_to_tell": 1}, "mean_difference": -0.227, "mean_absolute_difference_as_percent_of_the_mean_size": 7.6, "mean_absolute_difference_in_changes_between_members_as_percent_of_their_mean_size": 11.2}, "BEEF-vdW against rev-vdW-DF2": {"on_each_member's_sign": {"agree": 10, "disagree": 0}, "on_each_pair's_order": {"agree": 42, "disagree": 1, "too_close_to_tell": 2}, "mean_difference": -0.314, "mean_absolute_difference_as_percent_of_the_mean_size": 9.5, "mean_absolute_difference_in_changes_between_members_as_percent_of_their_mean_size": 10.3}, "r²SCAN+rVV10 against rev-vdW-DF2": {"on_each_member's_sign": {"agree": 10, "disagree": 0}, "on_each_pair's_order": {"agree": 44, "disagree": 0, "too_close_to_tell": 1}, "mean_difference": 0.043, "mean_absolute_difference_as_percent_of_the_mean_size": 2.1, "mean_absolute_difference_in_changes_between_members_as_percent_of_their_mean_size": 3.7}}}, {"quantity": "the barrier from the face to the shallow state, in eV", "methods_and_checks": ["Plane-wave PAW DFT in VASP 6.6.1, with its usual datasets at 450 eV. rev-vdW-DF2 made the structures, from the proposals of the learned potential PET-MAD. RPBE, BEEF-vdW and r²SCAN+rVV10 are single points on those, with all lengths scaled to each one's own lattice. The face is an ideal one, in a small cell with no other defect, and energies are electronic unless they say otherwise. The shallow zone is the first 2 to 3 Å under the face, and the deep one the next as many. The values are for one atom going under, while any others stay on the face. Our check against measurements, mostly quoted ones, had only lone atoms in pure metals, with no halogen and only two on a lattice site. It added the interstitials' zero-point energies. For the deepest H's energy against the enthalpy of solution in the bulk, in 14 cases (H), rev-vdW-DF2 was off by a mean 0.11 eV (24% of their mean size), and by 21% in the changes between them, which met our mark. The first figure is 42% in RPBE, 52% in BEEF-vdW and 23% in r²SCAN+rVV10. For the face's state against the deepest, beside the enthalpy of segregation, in 15 cases (C, S, Si and H), rev-vdW-DF2 was off by a mean 0.29 eV (23% of their mean size), and by 56% in the changes between them, which missed our mark. The first figure is 25% in RPBE, 25% in BEEF-vdW and 30% in r²SCAN+rVV10. Those on a lattice site were off by 0.70 eV (50%) and 0.75 eV (79%), against measurements that we had marked beforehand as weak. For the barriers against measured ones, most of which are of diffusion in the bulk and were set beside the inner hop's, in 15 cases (C, H, N and O), rev-vdW-DF2 was off by a mean 0.24 eV (18% of their mean size), and by 34% in the changes between them, which missed our mark. The first figure is 17% in RPBE, 19% in BEEF-vdW and 19% in r²SCAN+rVV10."], "members": [{"member": "H", "rev-vdW-DF2": 0.75, "RPBE": 0.67, "BEEF-vdW": 0.67, "r²SCAN+rVV10": 0.75}, {"member": "B", "note": "The shallow state has one of the film's atoms 1.3 Å off its site, so its energy includes that rearrangement.", "rev-vdW-DF2": 0.65, "RPBE": 0.6, "BEEF-vdW": 0.57, "r²SCAN+rVV10": 0.69}, {"member": "C", "rev-vdW-DF2": 0.89, "RPBE": 0.8, "BEEF-vdW": 0.78, "r²SCAN+rVV10": 0.9}, {"member": "N", "note": "The top before the deep state may be a magnet, as its test with spin gave no usable energy.", "rev-vdW-DF2": 0.93, "RPBE": 1.02, "BEEF-vdW": 0.89, "r²SCAN+rVV10": 0.93}, {"member": "O", "rev-vdW-DF2": 3.69, "RPBE": 3.75, "BEEF-vdW": 3.51, "r²SCAN+rVV10": 3.7}, {"member": "F", "note": "The shallow state has one of the film's atoms 1.3 Å off its site, so its energy includes that rearrangement.", "rev-vdW-DF2": 4.54, "RPBE": 4.54, "BEEF-vdW": 4.29, "r²SCAN+rVV10": 4.55}, {"member": "S", "note": "The shallow state has one of the film's atoms 1.4 Å off its site, so its energy includes that rearrangement. The deep state isn't the lowest that was found. A structure with one of the film's atoms moved by over 1.5 Å lies 0.64 eV lower, in rev-vdW-DF2 on the structures' mesh, and such structures weren't sought for themselves.", "rev-vdW-DF2": 3.36, "RPBE": 3.11, "BEEF-vdW": 3.04, "r²SCAN+rVV10": 3.42}], "agreement": {"margin": 0.05, "all methods": {"on_each_member's_sign": {"agree": 7, "disagree": 0}, "on_each_pair's_order": {"agree": 20, "disagree": 0, "too_close_to_tell": 1}}, "RPBE against rev-vdW-DF2": {"on_each_member's_sign": {"agree": 7, "disagree": 0}, "on_each_pair's_order": {"agree": 20, "disagree": 0, "too_close_to_tell": 1}, "mean_difference": -0.0457, "mean_absolute_difference_as_percent_of_the_mean_size": 4.2, "mean_absolute_difference_in_changes_between_members_as_percent_of_their_mean_size": 7.0}, "BEEF-vdW against rev-vdW-DF2": {"on_each_member's_sign": {"agree": 7, "disagree": 0}, "on_each_pair's_order": {"agree": 20, "disagree": 0, "too_close_to_tell": 1}, "mean_difference": -0.151, "mean_absolute_difference_as_percent_of_the_mean_size": 7.2, "mean_absolute_difference_in_changes_between_members_as_percent_of_their_mean_size": 6.4}, "r²SCAN+rVV10 against rev-vdW-DF2": {"on_each_member's_sign": {"agree": 7, "disagree": 0}, "on_each_pair's_order": {"agree": 20, "disagree": 0, "too_close_to_tell": 1}, "mean_difference": 0.0186, "mean_absolute_difference_as_percent_of_the_mean_size": 0.9, "mean_absolute_difference_in_changes_between_members_as_percent_of_their_mean_size": 1.3}}}, {"quantity": "the barrier from the shallow state to the deep state, in eV", "methods_and_checks": ["Plane-wave PAW DFT in VASP 6.6.1, with its usual datasets at 450 eV. rev-vdW-DF2 made the structures, from the proposals of the learned potential PET-MAD. RPBE, BEEF-vdW and r²SCAN+rVV10 are single points on those, with all lengths scaled to each one's own lattice. The face is an ideal one, in a small cell with no other defect, and energies are electronic unless they say otherwise. The shallow zone is the first 2 to 3 Å under the face, and the deep one the next as many. The values are for one atom going under, while any others stay on the face. Our check against measurements, mostly quoted ones, had only lone atoms in pure metals, with no halogen and only two on a lattice site. It added the interstitials' zero-point energies. For the deepest H's energy against the enthalpy of solution in the bulk, in 14 cases (H), rev-vdW-DF2 was off by a mean 0.11 eV (24% of their mean size), and by 21% in the changes between them, which met our mark. The first figure is 42% in RPBE, 52% in BEEF-vdW and 23% in r²SCAN+rVV10. For the face's state against the deepest, beside the enthalpy of segregation, in 15 cases (C, S, Si and H), rev-vdW-DF2 was off by a mean 0.29 eV (23% of their mean size), and by 56% in the changes between them, which missed our mark. The first figure is 25% in RPBE, 25% in BEEF-vdW and 30% in r²SCAN+rVV10. Those on a lattice site were off by 0.70 eV (50%) and 0.75 eV (79%), against measurements that we had marked beforehand as weak. For the barriers against measured ones, most of which are of diffusion in the bulk and were set beside the inner hop's, in 15 cases (C, H, N and O), rev-vdW-DF2 was off by a mean 0.24 eV (18% of their mean size), and by 34% in the changes between them, which missed our mark. The first figure is 17% in RPBE, 19% in BEEF-vdW and 19% in r²SCAN+rVV10."], "members": [{"member": "H", "rev-vdW-DF2": 0.42, "RPBE": 0.4, "BEEF-vdW": 0.4, "r²SCAN+rVV10": 0.43}, {"member": "B", "note": "The shallow state has one of the film's atoms 1.3 Å off its site, so its energy includes that rearrangement.", "rev-vdW-DF2": 2.11, "RPBE": 1.94, "BEEF-vdW": 1.93, "r²SCAN+rVV10": 2.19}, {"member": "C", "rev-vdW-DF2": 1.98, "RPBE": 1.86, "BEEF-vdW": 1.86, "r²SCAN+rVV10": 2.0}, {"member": "N", "note": "The top before the deep state may be a magnet, as its test with spin gave no usable energy.", "rev-vdW-DF2": 2.26, "RPBE": 2.14, "BEEF-vdW": 2.16, "r²SCAN+rVV10": 2.34}, {"member": "O", "rev-vdW-DF2": 1.31, "RPBE": 1.22, "BEEF-vdW": 1.21, "r²SCAN+rVV10": 1.35}, {"member": "F", "note": "The shallow state has one of the film's atoms 1.3 Å off its site, so its energy includes that rearrangement.", "rev-vdW-DF2": 1.34, "RPBE": 1.24, "BEEF-vdW": 1.26, "r²SCAN+rVV10": 1.32}], "agreement": {"margin": 0.05, "all methods": {"on_each_member's_sign": {"agree": 6, "disagree": 0}, "on_each_pair's_order": {"agree": 14, "disagree": 0, "too_close_to_tell": 1}}, "RPBE against rev-vdW-DF2": {"on_each_member's_sign": {"agree": 6, "disagree": 0}, "on_each_pair's_order": {"agree": 14, "disagree": 0, "too_close_to_tell": 1}, "mean_difference": -0.103, "mean_absolute_difference_as_percent_of_the_mean_size": 6.6, "mean_absolute_difference_in_changes_between_members_as_percent_of_their_mean_size": 7.0}, "BEEF-vdW against rev-vdW-DF2": {"on_each_member's_sign": {"agree": 6, "disagree": 0}, "on_each_pair's_order": {"agree": 14, "disagree": 0, "too_close_to_tell": 1}, "mean_difference": -0.1, "mean_absolute_difference_as_percent_of_the_mean_size": 6.4, "mean_absolute_difference_in_changes_between_members_as_percent_of_their_mean_size": 7.5}, "r²SCAN+rVV10 against rev-vdW-DF2": {"on_each_member's_sign": {"agree": 6, "disagree": 0}, "on_each_pair's_order": {"agree": 14, "disagree": 0, "too_close_to_tell": 1}, "mean_difference": 0.035, "mean_absolute_difference_as_percent_of_the_mean_size": 2.7, "mean_absolute_difference_in_changes_between_members_as_percent_of_their_mean_size": 6.0}}}, {"quantity": "the barrier from the face to the deep state, in eV", "methods_and_checks": ["Plane-wave PAW DFT in VASP 6.6.1, with its usual datasets at 450 eV. rev-vdW-DF2 made the structures, from the proposals of the learned potential PET-MAD. RPBE, BEEF-vdW and r²SCAN+rVV10 are single points on those, with all lengths scaled to each one's own lattice. The face is an ideal one, in a small cell with no other defect, and energies are electronic unless they say otherwise. The shallow zone is the first 2 to 3 Å under the face, and the deep one the next as many. The values are for one atom going under, while any others stay on the face. Our check against measurements, mostly quoted ones, had only lone atoms in pure metals, with no halogen and only two on a lattice site. It added the interstitials' zero-point energies. For the deepest H's energy against the enthalpy of solution in the bulk, in 14 cases (H), rev-vdW-DF2 was off by a mean 0.11 eV (24% of their mean size), and by 21% in the changes between them, which met our mark. The first figure is 42% in RPBE, 52% in BEEF-vdW and 23% in r²SCAN+rVV10. For the face's state against the deepest, beside the enthalpy of segregation, in 15 cases (C, S, Si and H), rev-vdW-DF2 was off by a mean 0.29 eV (23% of their mean size), and by 56% in the changes between them, which missed our mark. The first figure is 25% in RPBE, 25% in BEEF-vdW and 30% in r²SCAN+rVV10. Those on a lattice site were off by 0.70 eV (50%) and 0.75 eV (79%), against measurements that we had marked beforehand as weak. For the barriers against measured ones, most of which are of diffusion in the bulk and were set beside the inner hop's, in 15 cases (C, H, N and O), rev-vdW-DF2 was off by a mean 0.24 eV (18% of their mean size), and by 34% in the changes between them, which missed our mark. The first figure is 17% in RPBE, 19% in BEEF-vdW and 19% in r²SCAN+rVV10."], "members": [{"member": "Si", "note": "The deep state isn't the lowest that was found. A structure with one of the film's atoms moved by over 1.5 Å lies 2.51 eV lower, in rev-vdW-DF2 on the structures' mesh, and such structures weren't sought for themselves. The top before the deep state has a whole plane of the film shifted sideways by 0.3 Å, so its energy may depend on the slab's size.", "rev-vdW-DF2": 4.11, "RPBE": 3.52, "BEEF-vdW": 3.5, "r²SCAN+rVV10": 4.16}, {"member": "P", "note": "The deep state isn't the lowest that was found. A structure with one of the film's atoms moved by over 1.5 Å lies 0.78 eV lower, in rev-vdW-DF2 on the structures' mesh, and such structures weren't sought for themselves.", "rev-vdW-DF2": 4.21, "RPBE": 3.65, "BEEF-vdW": 3.56, "r²SCAN+rVV10": 4.27}, {"member": "Cl", "note": "The deep state isn't the lowest that was found. A structure with one of the film's atoms moved by over 1.5 Å lies 2.26 eV lower, in rev-vdW-DF2 on the structures' mesh, and such structures weren't sought for themselves. The top before the deep state isn't on PET-MAD's lowest route, which gave none in DFT, so it may be too high. The search hadn't ended after 125 DFT calculations.", "rev-vdW-DF2": 7.88, "RPBE": 7.64, "BEEF-vdW": 7.55, "r²SCAN+rVV10": 8.11}], "agreement": {"margin": 0.05, "all methods": {"on_each_member's_sign": {"agree": 3, "disagree": 0}, "on_each_pair's_order": {"agree": 3, "disagree": 0}}, "RPBE against rev-vdW-DF2": {"on_each_member's_sign": {"agree": 3, "disagree": 0}, "on_each_pair's_order": {"agree": 3, "disagree": 0}, "mean_difference": -0.463, "mean_absolute_difference_as_percent_of_the_mean_size": 8.6, "mean_absolute_difference_in_changes_between_members_as_percent_of_their_mean_size": 9.3}, "BEEF-vdW against rev-vdW-DF2": {"on_each_member's_sign": {"agree": 3, "disagree": 0}, "on_each_pair's_order": {"agree": 3, "disagree": 0}, "mean_difference": -0.53, "mean_absolute_difference_as_percent_of_the_mean_size": 9.8, "mean_absolute_difference_in_changes_between_members_as_percent_of_their_mean_size": 8.5}, "r²SCAN+rVV10 against rev-vdW-DF2": {"on_each_member's_sign": {"agree": 3, "disagree": 0}, "on_each_pair's_order": {"agree": 3, "disagree": 0}, "mean_difference": 0.113, "mean_absolute_difference_as_percent_of_the_mean_size": 2.1, "mean_absolute_difference_in_changes_between_members_as_percent_of_their_mean_size": 4.8}}}]}